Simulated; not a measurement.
{"formula": "RuSi", "space_group": "Pm-3m", "property": "dilute substitutional solute", "of": {"solute": "Rh"}, "method": {"name": "r²SCAN supercell, relaxed in a fixed cell and corrected for its strain", "program": "dft", "known_error": "In pure non-magnetic metals, plain r²SCAN missed 22 measured heats of solution by 0.13 eV on average and up to 0.5, 32 changes of volume by 0.6 Å³ and up to 3.8, with transition metals' the worst, and 18 bindings with a vacancy by 0.07 eV and up to 0.2, and all three heats at saturation were 0.3 to 0.7 eV too high; no compound was checked."}, "notes": ["One atom of Rh took the place of one of Ru or Si in a supercell of 64 atoms that repeats every 10.1 Å, and the atoms were relaxed in the fixed cell. Each of two unlike sites was calculated.", "The remaining notes are on the crystal's structure and ground state.", "A real form can lie above another if it is made at high pressure or temperature. DFT can also misrank two forms, as r²SCAN puts rutile above anatase, and hcp Co above bcc."], "caution": "Some of these results are doubtful; see the notes after them.", "values": {"replaces": "Ru", "heat_of_solution_from_its_element_eV": -0.45, "chemical_potential_of_the_replaced_atom_for_that_heat_from_its_element_eV": -0.78, "heat_of_solution_at_saturation_eV": 0.73, "change_of_volume_Å3_per_solute_atom": 1.3, "strongest_binding_with_a_neighbouring_vacancy_that_is_not_rare_at_that_chemical_potential_eV": null}, "structure": {"cell": {"a": 2.913}, "sites": [["Ru", "1a", 0, 0, 0], ["Si", "1b", 0.5, 0.5, 0.5]], "relaxed_in": "r²SCAN", "starting_structure": "a calculated one from the Materials Project"}, "ground_state": {"method": "r²SCAN", "program": "dft", "energy_above_hull_meV_per_atom": 10, "magnetic_order": "none"}, "notes_on_the_results": {"notes": ["With a lone vacancy of Si, a check fails. It seems to shift the Fermi level of so small a supercell, which can make its energy far too high. So any figure below for the binding energy is only as calculated, and doesn't count as a value.", "Its heat of solution on Ru is −0.45 eV, counted from fcc Rh (space group Fm-3m), so dissolving it gives off heat. That is for the growth of the host that favours the solute most, with a chemical potential, counted from the element at 0 K, of −0.78 eV for Ru, in equilibrium with solid Ru₂Si₃ from the Materials Project. The heat would be 0.62 eV on Si, in the growth that favours each. So those differences needn't be site preferences. The Rh prefers the site of Ru to that of Si by 1.85 eV where the host is grown poorest in Ru, and the site of Ru to that of Si by 0.29 eV where it is poorest in Si. At saturation the heat on Ru is 0.73 eV, with chemical potentials, counted from the elements at 0 K, of −0.91 eV for Rh and −0.51 eV for Ru, in equilibrium with solid RhSi from the Materials Project. The higher the heat at saturation, the less dissolves.", "With the Rh on Ru, relaxing moves the nearest atoms: 8 Si by 0.03 Å outwards; 6 Ru by 0.02 Å inwards. The Rh stays on the site, and as nearest neighbours has 8 Si at 2.55 Å and 6 Ru at 2.89 Å. By the cell's stress and the host's bulk modulus, each atom of Rh would swell the crystal by 1.3 Å³, or 11% of a mean atom's volume. The Rh has next to no moment.", "On Si the Rh would change the volume by +3.3 Å³, and has 8 Ru at 2.59 Å and 6 Si at 2.87 Å.", "Its binding energy with a vacancy of Si at 2.52 Å is 0.47 eV, so they attract. There the Rh, which is on Ru, moves 0.02 Å away from the empty site. With other neighbours it is 0.30 eV for Ru at 2.91 Å. Each is counted from the solute and the vacancy in cells of their own, with every cell corrected for its strain. A lone vacancy takes −0.07 eV on Si and 1.28 eV on Ru, in the growth for which the heat of solution is given. A kind that takes over 0.3 eV more than the cheapest is rare, and its binding doesn't count.", "No site between the atoms was calculated. Each cell was relaxed again after the Rh, or a lone vacancy's neighbour, had been pushed 0.3 Å off its place, so that no symmetry could hold it. That gained no more than 0.02 eV. A lower form may still have been missed. Zero-point motion and the entropy of vibrations are left out.", "The remaining notes are on the crystal's structure and ground state.", "The crystal lies 10 meV per atom above another structure of this formula, one from the Materials Project in space group P2_13."]}, "run_times": {"this_property": ["Choice of a supercell: 3 s on 16 vCPUs (AMD EPYC).", "r²SCAN single point, 3 runs (2 atoms, 6,912 k-points): 5 to 6 s each on 4 vCPUs (AMD EPYC), summing to 16 s.", "r²SCAN single point, 14 runs: from 22 s (64 atoms, 3×3×3 k-mesh, spin-polarised) to 2.1 min (63 atoms, 6×6×6 k-mesh) on 16 vCPUs (AMD EPYC), summing to 11 min.", "r²SCAN relaxation in a fixed cell, 18 runs (3×3×3 k-mesh): from 12 s (64 atoms, 4 steps) to 96 s (63 atoms, 5 steps) on 16 vCPUs (AMD EPYC), summing to 14 min.", "Together these used 6.8 vCPU-hours.", "Its runs, timed or not, include those on the perfect crystal, but not any shared ones behind its elements' energies and its competing phases."]}}